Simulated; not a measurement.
{"formula": "LiY5S8", "space_group": "I-4", "property": "relaxed structure and formation energy", "method": {"name": "r²SCAN", "program": "dft", "known_error": "On compounds other than oxides and halides in our tests, it missed measured formation enthalpies by 0.06 eV per atom and volumes by 1.6% on average. Its competing phases and elements may have used any of our builds. Put on one zero, their energies agreed within 0.13 meV per atom in nine of ten, but about one magnetic run in fifty ended in another state."}, "notes": ["A learned potential took the relaxation's first steps, and DFT finished it. No distortion of lower symmetry was looked for, except any that an order of spins or orbitals brings, so the crystal may be unstable against one.", "The hull is built from a list of measured and predicted phases of these elements, in the same method. Most of those were relaxed by a learned potential and then loosely by DFT, which in a few left the potential's cell as it was.", "In our tests the cohesive energies of 22 transition metals missed by 0.4 eV per atom on average, and a compound carries its elements' errors in proportion.", "A label such as Y1 counts that element's sites, in the structure's order.", "The formation energy is relative to bcc Li, hcp Y (ferromagnetic in r²SCAN, unlike the real metal; the moments lower that metal by about 40 meV per Y atom) and orthorhombic S₈.", "Our list of phases has no other structure of this formula, so none was compared.", "The gap in r²SCAN is typically 20 to 30% too narrow, by our tests."], "structure": {"cell": {"a": 8.294, "c": 8.351}, "sites": [["Li", "2a", 0, 0, 0], ["Y", "2c", 0, 0.5, 0.25], ["Y", "8g", 0.1326, 0.2537, 0.6293], ["S", "8g", 0.0685, 0.3157, 0.947], ["S", "8g", 0.0705, 0.1856, 0.3164]], "relaxed_in": "r²SCAN", "before_relaxation": {"source": "a calculated one from the Alexandria database", "space_group": "I-4", "cell": {"a": 8.298, "c": 8.366}, "sites": [["Li", "2a", 0, 0, 0], ["Y", "2c", 0, 0.5, 0.25], ["Y", "8g", 0.1311, 0.2538, 0.6289], ["S", "8g", 0.0698, 0.3166, 0.9482], ["S", "8g", 0.0714, 0.1841, 0.3149]]}}, "values": {"formation_energy_eV_per_atom": -2.281, "energy_above_hull_meV_per_atom": 46, "cohesive_energy_eV_per_atom": 5.55, "band_gap_eV": 2.4, "gap_is_direct": true, "least_direct_gap_eV": 2.4, "density_g_per_cm3": 4.09, "volume_Å3_per_atom": 20.52, "magnetic_order": "none", "dimensions_of_bonding": 3, "is_polar": false, "nearest_neighbours_Å": {"Li–S": 2.72, "Y–S": 2.72}, "neighbours": {"Li": "8 S (4 at 2.72 and 4 at 3.11 Å)", "Y1": "8 S (4 at 2.73 and 4 at 3.01 Å)", "Y2": "8 S at 2.72 to 3.08 Å", "S1": "1 Li at 2.72 Å and 5 Y at 2.72 to 3.08 Å", "S2": "5 Y at 2.72 to 3.08 Å and 1 Li at 3.11 Å"}, "shortest_distances_of_other_pairs_Å": {"Li–Y": 3.82, "Y–Y": 3.84}, "lowest_mixture_of_other_formulas": [{"formula": "Y2S3", "space_group": "Ia-3", "share_of_atoms": 0.714, "formation_energy_eV_per_atom": -2.408, "structure_is_by_analogy": true}, {"formula": "LiYS2", "space_group": "R-3m", "share_of_atoms": 0.286, "formation_energy_eV_per_atom": -2.123, "structure_is_from": "the Materials Project"}], "energy_above_that_mixture_meV_per_atom": 46}, "notes_on_the_results": {"notes": ["Through its 8 S, Li shares faces with 8 Y, edges with 4 Y, and corners with 8 Y. Through its 8 S, Y1 shares faces with 8 Y, edges with 4 Li, and corners with 8 Y. Through its 8 S, Y2 shares faces with 2 Li and 6 Y, edges with 4 Y, and corners with 2 Li and 6 Y.", "The Y₂S₃ in the mixture lies 9 meV per atom below a measured form, which is in space group P2_1/m (COD 4030479).", "No moments survive from a start with parallel spins.", "The band gap is direct, at Γ."]}, "run_times": {"relaxation_and_ground_state": ["The learned potential PET-MAD, first guess at the structure, which DFT may not use (14 atoms): 13 s on 4 vCPUs (AMD EPYC).", "r²SCAN single point, 2 runs (14 atoms): 19 s (32 k-points, spin-polarised) and 31 s (192 k-points) on 4 vCPUs (Intel Xeon).", "r²SCAN relaxation (14 atoms, 32 k-points, 6 steps): 23 s on 4 vCPUs (Intel Xeon).", "r²SCAN single point with band energies, 2 runs (14 atoms, 32 k-points): 8 s (bands at 3 k-points) and 30 s (bands at 44 k-points) on 4 vCPUs (Intel Xeon).", "Together these used 8.3 vCPU-minutes."]}}